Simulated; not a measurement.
{"formula": "Rb2BiWO4(PO4)", "space_group": "Ibca", "property": "refractive index and optical absorption", "method": {"name": "r²SCAN with spin–orbit coupling, by independent particles, with the shift that would give HSE06's gap without the coupling, and without excitons, local fields or phonons", "program": "dft", "known_error": "In our tests it missed 15 measured gaps of compounds of Tl, Pb or Bi by 0.4 eV on average, mostly too low, and eight refractive indices were 4% too high."}, "notes": ["Each transition is smeared by 0.1 eV, which limits how well an onset is placed.", "The onsets share the error of HSE06's gap. In our tests on 35 oxides of early transition metals to which it gave over 4 eV, HSE06's gap was always wider than the measured one, mostly an edge of absorption, by 1.0 eV on average.", "The remaining notes are on the crystal's structure and ground state.", "With spin–orbit coupling a gap in r²SCAN is usually too narrow, so it needn't be nearer the real one than the gap without."], "caution": "The crystal's structure or ground state is in some doubt; see the notes after the results.", "values": {"refractive_index_at_long_wavelengths": 1.8, "electronic_permittivity": 3.26, "refractive_index_at_589_nm": 1.84, "refractive_index_at_589_nm_by_polarisation": {"along a": 1.84, "along b": 1.86, "along c": 1.82}, "birefringence_at_long_wavelengths": 0.04, "birefringence_at_589_nm": 0.043, "abbe_number": 31, "onset_of_direct_absorption_at_1_per_μm_eV": 4.83, "onset_above_band_gap_eV": 0.08, "onset_of_direct_absorption_at_10_per_μm_eV": 4.87, "direct_absorption_at_589_nm_per_μm": 0, "efficiency_of_an_ideal_solar_cell_0.5_μm_thick_by_direct_absorption_percent": 0.0}, "structure": {"cell": {"a": 7.1, "b": 12.523, "c": 20.531}, "sites": [["Rb", "16f", 0.0342, 0.082, 0.1575], ["Bi", "8d", 0.25, 0.3319, 0], ["W", "8e", 0, 0.25, 0.3371], ["P", "8d", 0.25, 0.073, 0], ["O", "16f", 0.0618, 0.1392, 0.7881], ["O", "16f", 0.0813, 0.15, 0.0099], ["O", "16f", 0.2017, 0.2166, 0.3859], ["O", "16f", 0.2245, 0.0007, 0.5593]], "relaxed_in": "r²SCAN", "starting_structure": "a calculated one from the Materials Project"}, "ground_state": {"method": "r²SCAN", "program": "dft", "energy_above_hull_meV_per_atom": 0, "magnetic_order": "none"}, "notes_on_the_results": {"notes": ["Every transition is moved up by 0.84 eV, which without the coupling would make the least direct gap 5.47 eV, as in HSE06. The coupling narrows r²SCAN's least direct gap by 0.64 eV, to 3.99 eV, which the shift makes 4.83 eV. It narrows r²SCAN's band gap by 0.54 eV, and the same change turns the 5.28 eV in HSE06 into 4.74 eV.", "All polarisations reach 1 per μm together, at 4.83 eV.", "Up to 12 eV, the mean ε₂, smoothed by 0.1 eV, has peaks of 1.8 at 6.0 eV, 4.3 at 7.0 eV and 3.6 at 8.5 eV.", "Without the coupling, by the same functional and shift, absorption would reach 1 per μm at 5.47 eV, which is 0.19 eV above its band gap of 5.28 eV; the spread between polarisations would be 0.13 eV; the index at 589 nm would be 1.82; the Abbe number would be 36.9; a film's efficiency would be 0.0%.", "The remaining notes are on the crystal's structure and ground state.", "The ground state's band edges weren't searched for again with spin–orbit coupling, so its gap with that may be too wide.", "Without spin–orbit coupling, a wide gap in r²SCAN of an oxide of Bi is typically within about 10% of the measured edge of absorption."]}, "run_times": {"this_property": ["r²SCAN single point (52 atoms, 16 k-points): 10 s on 16 vCPUs (AMD EPYC).", "HSE06 single point with band energies (52 atoms, 9 k-points, bands at 6 k-points): 54 s on 32 vCPUs (AMD EPYC).", "r²SCAN+SOC single point with band energies (52 atoms, 16 k-points, with a search for the band edges over many further k-points): 78 s on 16 vCPUs (AMD EPYC).", "r²SCAN+SOC single point with independent-particle optics (52 atoms, 45 k-points, 360-point k-mesh for the optics, 802 bands): 29 min on 16 vCPUs (AMD EPYC).", "r²SCAN single point with independent-particle optics, 2 runs (52 atoms, 401 bands): 72 s (24 k-points, 12-point k-mesh for the optics, k·p interpolation between the k-points) and 3.0 min (45 k-points, 360-point k-mesh for the optics) on 16 vCPUs (AMD EPYC).", "Together these used 9.8 vCPU-hours."]}}